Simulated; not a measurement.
{"formula": "MgCrNi6", "space_group": "P4/mmm", "property": "magnetic ground state among collinear orders", "method": {"name": "r²SCAN", "program": "dft", "known_error": "On metals of V to Ni other than oxides and halides in our tests, it told rightly whether a magnet has a net moment or is an antiferromagnet in 82 of 96, made strong magnets' net moments 14% too large on average, and gave moments to 13 of 22 that have no magnetic order. Its competing phases and elements may have used any of our builds. Put on one zero, their energies agreed within 0.13 meV per atom in nine of ten, but about one magnetic run in fifty ended in another state."}, "notes": ["The moments are spins alone, and a site's is that within a sphere whose radius is about 0.4 of its atom's shortest bond.", "A label such as Ni1 counts that element's sites, in the structure's order.", "The polarisation is averaged over about 0.1 eV.", "Moments that are too large can reverse the polarisation's sign, as they do in iron.", "r²SCAN puts the magnetic metals Cr, Fe and Co too low in energy beside many of their compounds, so one that has been made can seem unstable, most of all where that element is among its competing phases.", "In our tests r²SCAN made most magnetic metals' net moments too large, a few by over half. A weak moment can be several times too large, and even a large one may not be real."], "caution": "Some of these results are doubtful; see the notes after them.", "structure": {"cell": {"a": 3.558, "c": 7.124}, "sites": [["Mg", "1a", 0, 0, 0], ["Cr", "1b", 0, 0, 0.5], ["Ni", "1c", 0.5, 0.5, 0], ["Ni", "1d", 0.5, 0.5, 0.5], ["Ni", "4i", 0, 0.5, 0.259]], "relaxed_in": "r²SCAN", "starting_structure": "a calculated one, made by putting other elements into a structure from the Materials Project or the Crystallography Open Database and relaxing it with the learned potential PET-OMat"}, "values": {"magnetic_order": "ferrimagnetic", "kind_of_order_is_decided_in_this_method": true, "net_moment_μB_per_formula_unit": 0.51, "magnetisation_T": 0.066, "site_moments_μB": {"Cr": 2.31, "Ni1": -0.51, "Ni2": -0.23, "Ni3": -0.35}, "spin_polarisation_at_fermi_level_percent": 90, "list_of_orders": [{"order": "parallel spins on Cr with Ni1 and Ni3 opposed", "energy_meV_per_magnetic_atom": 0}, {"order": "spins opposed in none of the Cr–Cr pairs at 3.56 Å and 1/6 at 7.12 Å", "energy_meV_per_magnetic_atom": 16.5}, {"order": "spins opposed in none of the Cr–Cr pairs at 3.56 Å and 1/3 at 7.12 Å", "energy_meV_per_magnetic_atom": 34}, {"order": "spins opposed in all of the Cr–Cr pairs at 3.56 Å and 1/3 at 7.12 Å", "energy_meV_per_magnetic_atom": 40}]}, "ground_state": {"method": "r²SCAN", "program": "dft", "energy_above_hull_meV_per_atom": 48}, "notes_on_the_results": {"notes": ["By their coarse meshes of k-points, the list's energies can be several meV off.", "Spins are parallel out to 3.56 Å, and opposed in all of the Cr–Ni1 pairs at 4.36 Å and in none of the Cr–Cr pairs at 5.03 Å. That leaves out the Ni atoms with smaller moments.", "This is the lowest state found from nine collinear starts. The list's distances and energies, per magnetic atom, are from rougher runs with fewer k-points, on the structure relaxed from parallel spins. With the two compared states relaxed and with the full k-points, the best other state of short period whose large spins aren't parallel (spins opposed in none of the pairs at 3.56 Å and 1/3 at 7.12 Å) lies 35 meV per magnetic atom higher. An order that turns over less often, as with two layers up and two down, or unevenly, as with one spin in four, lies closer to parallel spins, at +14.6 meV per magnetic atom with the full k-points, but isn't counted as the best other state. The list leaves out further states, from +45 up. The atoms that count as magnetic here are all of the Cr and 1/6 of the Ni."]}}